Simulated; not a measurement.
{"formula": "Mg6Pd5As", "space_group": "Immm", "property": "plasma frequency and Fermi velocity", "method": {"name": "r²SCAN", "program": "The DFT code and BoltzTraP2 26.3.1", "known_error": "In our tests on 28 metals, its plasma frequencies missed the measured ones by 13% in the median and were mostly too high, most of all in the magnets Fe and FeSn, at 1.7 and 2.6 times the measured."}, "notes": ["BoltzTraP2 interpolated the bands from 1178 irreducible k-points. The sums over the Fermi surface are at 300 K, without spin–orbit coupling. The plasma frequency is Drude's, unscreened. All electrons are taken to have one mean free path λ, which isn't calculated. Correlations that make electrons heavier are left out."], "values": {"plasma_frequency_eV": 4.53, "rms_fermi_velocity_1e5_m_per_s": 6.53, "resistivity_times_mean_free_path_1e-16_ohm_m2": 16.5, "lowest_plasma_frequency_eV": 4.22, "highest_plasma_frequency_eV": 4.96, "resistivity_times_mean_free_path_along_best_axis_1e-16_ohm_m2": 14.3, "resistivity_times_mean_free_path_along_worst_axis_1e-16_ohm_m2": 18.4}, "structure": {"cell": {"a": 4.403, "b": 6.563, "c": 13.435}, "sites": [["Mg", "4g", 0, 0.2407, 0], ["Mg", "8l", 0, 0.2536, 0.3317], ["Pd", "2b", 0, 0.5, 0.5], ["Pd", "4i", 0, 0, 0.1655], ["Pd", "4j", 0.5, 0, 0.3288], ["As", "2c", 0.5, 0.5, 0]], "relaxed_in": "r²SCAN", "starting_structure": "a calculated one from the Alexandria database"}, "ground_state": {"method": "r²SCAN", "program": "dft", "energy_above_hull_meV_per_atom": 70, "magnetic_order": "none"}, "notes_on_the_results": {"notes": ["The plasma frequency is 4.96 eV along a, 4.39 along c and 4.22 along b, with a root mean square of 4.53. On their own k-mesh, these sums have 0.30 states per eV and atom at the Fermi level.", "The resistivity times λ is 14.3 × 10⁻¹⁶ Ω m² along a, 17.3 along c and 18.4 along b, with a harmonic mean of 16.5."]}, "run_times": {"this_property": ["r²SCAN single point with band energies, 7 runs (12 atoms, 243 k-points): from 13 s (bands at 77 k-points) to 27 s (bands at 1,178 k-points) on 16 vCPUs (AMD EPYC), summing to 2.2 min.", "BoltzTraP2, band interpolation and Boltzmann transport, 4 runs (12 atoms, 5 bands): from 6 s (77 irreducible k-points) to 15 s (1,178 irreducible k-points) on 4 vCPUs (AMD EPYC), summing to 37 s.", "Together these used 38 vCPU-minutes."]}}